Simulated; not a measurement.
{"material": "Al0.75Sc0.25N with La on 16.7% of the cation sites, as a (0001) film at +1% biaxial strain", "series": ["Wurtzites with 8 La on cation sites, in a cell of 48 formula units, as a film at +1% strain: the host changes", "Al0.75Sc0.25N with 8 X on cation sites, in a cell of 48 formula units, as a film at +1% strain: the element X changes", "Al0.75Sc0.25N with n La on cation sites, in a cell of 48 formula units, as a film at +1% strain: the number n changes", "Al0.75Sc0.25N with 8 La on cation sites, in a cell of 48 formula units, as a film: the strain changes"], "method": "Plane-wave PAW DFT in our DFT code, with static nuclei, in a neutral periodic cell of 48 formula units, Al28Sc12La8N48. Structures were searched with the learned potential PET-MAD, which also proposed the steps, and relaxed on r²SCAN+rVV10's forces at the k-point (¼, ¼, ¼). Values in r²SCAN, PBEsol and LDA are each relaxed again in that functional, on its own lattice, and HSE06's are single points on the r²SCAN+rVV10 structures. Energies, gaps and charges are taken on four k-points that include Γ, after a search for lower electronic states, which also tries spin in the main method, and in the others if the gap is narrow. A gap is between the last filled and the first empty level there, a defect's included. The smooth cutoff is centred at 570 eV, or 510 eV in HSE06. The film is a bulk cell with no surfaces, whose plane is held at this strain from the same composition's stress-free wurtzite phase (positive is tensile). Its height is free. The cations are in one fixed quasi-random arrangement. Coordinations are Hoppe's effective ones, with their weighted bond lengths. The layered structure is the wurtzite's own cell, relaxed with each column's mean buckling held at zero, so it needn't be a minimum. Two cells' levels are lined up by the mean electrostatic potential at their N atoms. There is no vibrational, surface or interface energy.", "known_errors": ["The checks against measurements give mean differences, for r²SCAN+rVV10 unless another method is named. Our marks were set beforehand. A value's is in brackets, and changes between compositions or stresses have to be within 50% of their size, with 80% going the right way.", "The lattice constant a, against AlScN and GaScN films: 0.8% off on 13 values (mark 1%); the changes are 31% off; 9 of 9 go the right way. This met our marks.", "The ratio c/a, against AlScN, AlBN, GaScN and ZnMgO films: 0.9% off on 20 values (mark 1.5%); the changes are 33% off; 12 of 12 go the right way. This met our marks.", "The HSE06 gap, against AlScN, AlBN, AlYN and ZnMgO films: 12% off on 13 values (mark 10%); the changes are 39% off; 7 of 8 go the right way. This missed our marks.", "The dopant's share past which rock salt is lower than wurtzite, against where it first appears in films: 33% off on 4 values (mark 25%). This missed our marks. It's 49% against 35 to 40% in AlScN, 37% against 58% in ZnMgO, and 19% against 30% in AlCrN.", "Other dopants weren't checked, nor the effects of vacancies or strain.", "VASP's r²SCAN+rVV10 differs by 1% on 7 energies (of 339 meV per formula unit on average).", "In undoped crystals, on 33 energies (of 350 meV per formula unit on average), the differences from the RPA are 3% for r²SCAN+rVV10, 5% for r²SCAN, 9% for PBEsol, 6% for LDA and 4% for HSE06.", "A doped cell's stress-free phases are searched twice, the second time harder. So a lower form may remain.", "Another quasi-random arrangement of the dopants changed 36 energies between phases by 5% on average, and 27 meV per formula unit at most."], "energy_over_the_wurtzite_phase_meV_per_formula_unit": {"layered hexagonal (held flat)": {"r²SCAN+rVV10": 264.6, "r²SCAN": 266.5, "PBEsol": 226.5, "LDA": 228.0, "HSE06": 264.3, "methods_agree_on_the_sign": "yes"}}, "lowest_of_these": {"r²SCAN+rVV10": "wurtzite", "r²SCAN": "wurtzite", "PBEsol": "wurtzite", "LDA": "wurtzite", "HSE06": "wurtzite"}, "changes": {"from": "Al0.75Sc0.25N with La on 16.7% of the cation sites, as a (0001) film at 0% biaxial strain", "the layered hexagonal (held flat) phase's energy over the wurtzite phase's, in meV per formula unit": {"r²SCAN+rVV10": -43.7, "r²SCAN": -41.6, "PBEsol": -44.6, "LDA": -47.1, "HSE06": -43.8, "methods_agree_on_the_sign": "yes"}, "the wurtzite phase's gap, in eV": {"r²SCAN+rVV10": 0.01, "r²SCAN": 0.0, "PBEsol": 0.0, "LDA": 0.01, "HSE06": 0.0, "methods_agree_on_the_sign": "too close to tell"}, "the wurtzite phase's last filled and first empty levels, in eV": {"HSE06": [-0.02, -0.01]}}, "phases": {"wurtzite": {"search": "PET-MAD relaxed 17 starts, of which 17 kept this phase, and r²SCAN+rVV10 refined 1.", "r²SCAN+rVV10": {"a_A": 3.397, "c_A": 5.151, "c_over_a": 1.516, "mean_u": 0.3977, "least_and_most_buckling_of_a_column_A": [0.2, 0.72], "volume_per_cation_site_A3": 25.74, "by_element": {"Al": {"coordination": 3.9, "bond_A": 1.929, "bader_charge_e": 2.48}, "La": {"coordination": 4.1, "bond_A": 2.352, "bader_charge_e": 1.8}, "Sc": {"coordination": 4.0, "bond_A": 2.114, "bader_charge_e": 1.88}, "N": {"coordination": 3.4, "bond_A": 1.979, "bader_charge_e": -2.22}}, "mean_stress_in_the_plane_GPa": 2.2}, "r²SCAN": {"a_A": 3.403, "c_A": 5.165}, "PBEsol": {"a_A": 3.401, "c_A": 5.119}, "LDA": {"a_A": 3.373, "c_A": 5.071}, "gap_eV": {"r²SCAN+rVV10": 2.51, "r²SCAN": 2.54, "PBEsol": 2.08, "LDA": 2.12, "HSE06": 3.28}}, "layered hexagonal (held flat)": {"r²SCAN+rVV10": {"a_A": 3.397, "c_A": 4.857, "c_over_a": 1.43, "mean_u": 0.5, "least_and_most_buckling_of_a_column_A": [0.0, 0.0], "volume_per_cation_site_A3": 24.27, "by_element": {"Al": {"coordination": 3.5, "bond_A": 1.887, "bader_charge_e": 2.48}, "La": {"coordination": 4.0, "bond_A": 2.323, "bader_charge_e": 1.77}, "Sc": {"coordination": 4.1, "bond_A": 2.077, "bader_charge_e": 1.86}, "N": {"coordination": 3.2, "bond_A": 1.937, "bader_charge_e": -2.21}}, "mean_stress_in_the_plane_GPa": -12.0}, "r²SCAN": {"a_A": 3.403, "c_A": 4.913}, "PBEsol": {"a_A": 3.401, "c_A": 4.762}, "LDA": {"a_A": 3.373, "c_A": 4.677}, "gap_eV": {"r²SCAN+rVV10": 1.74, "r²SCAN": 1.81, "PBEsol": 1.3, "LDA": 1.3, "HSE06": 2.35}, "last_filled_and_first_empty_levels'_shifts_from_the_wurtzite_phase_eV": {"HSE06": [0.46, -0.47]}}}, "r²SCAN+rVV10_structure_of_the_wurtzite_phase": {"cell_A": [[10.192, 0.0, 0.0], [0.0, 11.769, 0.0], [0.0, 0.0, 10.301]], "fractional_positions": {"Al": "0.0034 0.0024 0.0061; 0.1628 0.2413 0.0210; 0.9929 0.1540 0.2491; 0.1697 0.4129 0.2320; 0.9955 0.0007 0.4994; 0.9971 0.1476 0.7546; 0.0032 0.4873 0.0215; 0.1641 0.9283 0.2556; 0.0120 0.5130 0.5042; 0.1602 0.7605 0.5154; 0.9999 0.6771 0.7626; 0.1579 0.9223 0.7499; 0.3487 0.1636 0.2536; 0.5012 0.4041 0.2654; 0.5163 0.2477 0.4943; 0.3370 0.4965 0.0228; 0.4944 0.7575 0.0121; 0.5009 0.9245 0.2497; 0.4842 0.7529 0.4932; 0.4890 0.9181 0.7616; 0.8483 0.2387 0.0074; 0.6688 0.1705 0.2420; 0.8352 0.2400 0.4952; 0.6743 0.1567 0.7613; 0.8316 0.7625 0.0133; 0.8330 0.9327 0.2437; 0.6561 0.4923 0.4889; 0.8466 0.9207 0.7742", "La": "0.1681 0.2508 0.4771; 0.1778 0.4201 0.7730; 0.0125 0.6737 0.2410; 0.6651 0.0172 0.5077; 0.8449 0.3983 0.7312; 0.6665 0.4878 0.9995; 0.8224 0.7529 0.5002; 0.6579 0.6750 0.7574", "Sc": "0.1686 0.7572 0.9781; 0.3200 0.9961 0.0083; 0.4919 0.2493 0.9934; 0.3349 0.9874 0.4866; 0.3296 0.1558 0.7482; 0.4937 0.4059 0.7165; 0.3339 0.6846 0.2410; 0.3356 0.5165 0.4693; 0.3339 0.6758 0.7383; 0.6671 0.9989 0.9843; 0.8379 0.3975 0.2617; 0.6533 0.6729 0.2370", "N": "0.0055 0.0014 0.1906; 0.1692 0.2387 0.2121; 0.9759 0.1518 0.4313; 0.1579 0.4422 0.4255; 0.9974 0.9950 0.6915; 0.1489 0.2288 0.7061; 0.0026 0.1603 0.9482; 0.1724 0.4121 0.0063; 0.0034 0.4802 0.2005; 0.1879 0.7872 0.1724; 0.0194 0.6687 0.4659; 0.1469 0.9155 0.4433; 0.0092 0.5317 0.6886; 0.1554 0.7628 0.7117; 0.9875 0.6551 0.9616; 0.1496 0.9287 0.9322; 0.3325 0.0055 0.2162; 0.5014 0.2505 0.1964; 0.3747 0.1573 0.4384; 0.5027 0.4027 0.4516; 0.3278 0.9873 0.6994; 0.5201 0.2254 0.6840; 0.3165 0.1668 0.9540; 0.4608 0.4123 0.9246; 0.3453 0.4924 0.2116; 0.4944 0.7730 0.1913; 0.3170 0.6954 0.4492; 0.4993 0.8999 0.4288; 0.3442 0.5146 0.6681; 0.4859 0.7780 0.6760; 0.3485 0.6559 0.9576; 0.4846 0.9055 0.9440; 0.6608 0.0094 0.2024; 0.8380 0.2270 0.1886; 0.6756 0.2014 0.4209; 0.8474 0.4142 0.4697; 0.6667 0.9907 0.7515; 0.8325 0.2008 0.6764; 0.6822 0.1810 0.9423; 0.8679 0.3945 0.9659; 0.6596 0.4840 0.2231; 0.8189 0.7760 0.2004; 0.6209 0.6483 0.4444; 0.8499 0.9321 0.4248; 0.6575 0.4911 0.6758; 0.8547 0.7687 0.7294; 0.6645 0.6907 0.9915; 0.8510 0.9185 0.9589"}}, "run_times": ["one phase's search with PET-MAD, and its r²SCAN+rVV10 relaxations in our DFT code, 2 runs (96 atoms): 244 to 362 s each on 4 vCPUs (AMD EPYC).", "one phase's r²SCAN+rVV10 relaxations in our DFT code as a clamped film, with starts and steps from PET-MAD (96 atoms): 197 s on 4 vCPUs (AMD EPYC).", "one route's r²SCAN+rVV10 relaxations and elastic bands in our DFT code, with starts and steps from PET-MAD (96 atoms): 1,714 s on 4 vCPUs (AMD EPYC).", "r²SCAN+rVV10 single points in our DFT code, with a search for lower electronic states and Bader charges (96 atoms): 1,616 s on 8 vCPUs (Intel Xeon).", "the phases, bands and saddle relaxed again in r²SCAN, in our DFT code, with steps from PET-MAD (96 atoms): 1,786 s on 8 vCPUs (Intel Xeon).", "r²SCAN single points in our DFT code, with a search for lower electronic states (96 atoms): 247 s on 8 vCPUs (AMD EPYC).", "the phases, bands and saddle relaxed again in PBEsol, in our DFT code, with steps from PET-MAD (96 atoms): 702 s on 8 vCPUs (Intel Xeon).", "PBEsol single points in our DFT code, with a search for lower electronic states (96 atoms): 139 s on 8 vCPUs (Intel Xeon).", "the phases, bands and saddle relaxed again in LDA, in our DFT code, with steps from PET-MAD (96 atoms): 1,168 s on 8 vCPUs (Intel Xeon).", "LDA single points in our DFT code, with a search for lower electronic states (96 atoms): 73 s on 8 vCPUs (Intel Xeon).", "HSE06 single points in our DFT code, with a search for lower electronic states (96 atoms): 1,995 s on 16 vCPUs (Intel Xeon)."]}